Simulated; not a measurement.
{"material": "amorphous As₁₆In₈Te₇₆", "nominal_atomic_percent": {"As": 16.0, "In": 8.0, "Te": 76.0}, "how_its_cells_were_made": "A learned potential (a NEP) cooled 6 melts of about 100 atoms (starting temperature 1200 K) at 0.7 K/ps, under 0.3 GPa, and another, PET-MAD, annealed them. VASP, in r²SCAN+rVV10 without spin, then relaxed each glass's atoms and volume at 0 K. The melts were cooled under a load, which was chosen to bring six trial glasses near their measured densities. So fast a quench leaves more disorder than a real glass has, and the composition may really crystallise or unmix.", "cell": "Number 6 of 6. One cell's values scatter about the glass's.", "atoms_in_the_cell": {"As": 16, "In": 8, "Te": 76}, "structure": {"method": "A learned potential's quench, last relaxed in r²SCAN+rVV10 by our DFT code.", "cubic_cell_side_angstrom": 15.224, "positions_angstrom": {"As": [[1.2, 12.22, 9.85], [10.7, 6.07, 1.7], [8.34, 3.47, 13.75], [3.31, 6.13, 11.42], [14.17, 11.21, 10.02], [10.48, 12.16, 0.39], [10.26, 13.95, 3.56], [1.94, 6.93, 6.14], [9.44, 9.24, 3.74], [4.81, 11.7, 10.84], [7.21, 14.97, 5.46], [13.15, 12.52, 8.19], [12.44, 3.79, 4.36], [9.13, 9.87, 6.14], [4.59, 4.56, 4.45], [8.27, 3.37, 9.4]], "In": [[2.39, 2.74, 14.92], [0.32, 11.02, 5.54], [13.43, 7.73, 4.46], [5.7, 9.74, 1.9], [10.2, 8.63, 11.74], [13.48, 9.97, 0.97], [0.43, 2.33, 5.72], [2.47, 13.77, 14.57]], "Te": [[12.82, 10.11, 5.88], [11.65, 15.07, 5.48], [10.94, 3.4, 6.53], [4.07, 10.77, 15.0], [4.59, 5.16, 1.86], [3.5, 12.72, 7.14], [1.33, 11.47, 2.95], [9.22, 13.71, 6.66], [14.65, 3.47, 11.86], [6.02, 9.47, 11.55], [14.96, 12.77, 14.0], [14.48, 6.11, 6.51], [14.58, 10.08, 13.5], [12.5, 14.27, 10.03], [4.57, 13.37, 3.47], [4.65, 6.57, 13.62], [11.01, 8.8, 0.21], [6.88, 1.55, 10.65], [7.92, 12.55, 0.21], [14.08, 12.67, 2.02], [3.7, 8.57, 3.52], [3.67, 15.01, 12.3], [13.56, 1.38, 3.85], [15.09, 8.13, 2.33], [10.71, 6.9, 4.21], [0.62, 4.82, 4.27], [6.55, 5.44, 9.42], [11.09, 12.62, 13.08], [1.1, 7.27, 12.29], [14.04, 5.1, 15.19], [3.69, 0.19, 7.78], [1.88, 9.45, 7.37], [8.08, 6.74, 11.87], [11.51, 10.86, 3.44], [2.85, 8.28, 14.9], [7.36, 8.25, 0.2], [14.62, 5.95, 10.52], [8.27, 0.44, 3.18], [2.46, 10.89, 11.73], [15.22, 13.52, 6.83], [11.51, 14.51, 1.27], [12.71, 3.46, 8.75], [8.04, 5.95, 1.52], [0.11, 14.1, 11.43], [14.42, 8.93, 8.61], [2.32, 5.34, 8.24], [4.83, 14.33, 0.89], [12.55, 2.87, 0.27], [4.69, 3.98, 7.7], [9.68, 4.37, 11.58], [13.92, 0.94, 13.83], [7.36, 2.21, 6.6], [5.92, 13.37, 12.52], [7.17, 3.95, 4.47], [9.03, 11.19, 11.89], [12.2, 7.45, 13.32], [7.42, 11.78, 2.92], [6.6, 10.41, 5.65], [1.92, 14.21, 3.89], [4.89, 7.03, 5.45], [2.11, 2.81, 12.07], [14.43, 1.43, 8.09], [4.48, 7.99, 9.8], [9.87, 0.12, 9.22], [8.3, 7.62, 7.25], [5.83, 11.57, 8.12], [3.13, 1.44, 5.34], [1.42, 4.97, 1.1], [5.97, 3.17, 12.67], [9.23, 0.99, 13.67], [4.68, 2.38, 1.33], [0.69, 0.63, 0.57], [11.41, 9.1, 9.22], [10.4, 3.48, 2.74], [10.81, 6.66, 7.97], [10.99, 1.52, 11.61]]}}, "density": {"method": "The volume that VASP's r²SCAN+rVV10 gave after the learned potential's quench.", "known_error": "It was about 4% under the measured density in 32 chalcogenide glasses and films.", "g_per_cm3": 5.56}, "thermal_conductivity": {"method": "Calculated by the harmonic theory of Allen and Feldman, in r²SCAN+rVV10 without spin, by our plane-wave PAW DFT code. That relaxed the cell's atoms again at its volume, to 0.003 eV/Å, and found its force constants by perturbation theory, at 300 eV and Γ. They were interpolated to 4×4×4 wavevectors, with the long-ranged forces of the Born charges. A mode's diffusivity sums its couplings to the others by the heat flux, and we gave that sum's delta function a Gaussian's standard deviation of 0.27 meV, which is four spacings of the lower half of the modes. The modes have Bose–Einstein statistics, and the structure is frozen at every temperature. Anharmonicity, the long free paths of sound waves, any electrons' heat and a film's interfaces are left out.", "known_error": "It usually reads low, and it failed its check on changes. For about 35 chalcogenide glasses and films at room temperature, it gave a median of about 0.75 of the measured value, and 0.6 to 1.15 for eight in ten. Most bulk selenides read about 0.7, as did Ge₂Sb₂Te₅, the best-measured film, while one laboratory's films and two Te-rich glasses mostly read high. It followed the changes among bulk Ge–Ga–Se glasses, but among like tellurides it did worse than assuming none. Other temperatures are unchecked, and many such glasses soften or crystallise below 600 K.", "cautions": ["Some of these results are doubtful; see the notes after them."], "at_300_k_w_per_m_k": 0.129, "along_x_y_and_z_at_300_k_w_per_m_k": [0.13, 0.138, 0.118], "by_temperature_w_per_m_k": {"100 K": 0.122, "150 K": 0.126, "200 K": 0.128, "250 K": 0.128, "300 K": 0.129, "400 K": 0.129, "500 K": 0.129, "600 K": 0.129}, "notes_on_the_results": {"cautions": ["In this cell, some interpolated modes away from Γ are imaginary, and are left out."]}}, "dielectric_response": {"method": "Perturbation theory in r²SCAN+rVV10 by our DFT code, on one shifted k-point, with the ions' part from the harmonic modes at Γ. One soft mode can dominate that part in a cell.", "known_error": "These weren't checked against measurements, and defect levels in a quenched cell's gap can inflate them. In 99 chalcogenide cells the electronic constant was a median 6% above that of a method in VASP, and the static one 9%. In this cell, the program warned that the k-points may be too few for this response.", "electronic_dielectric_constant": 17.6, "static_dielectric_constant": 29.9, "mean_born_charges_e": {"As": 1.17, "In": 3.07, "Te": -0.57}}, "run_times": ["r²SCAN+rVV10 relaxation, perturbation theory with a field and Allen–Feldman sums in our DFT code (100 atoms): 3,916 s on 16 vCPUs (AMD EPYC)."]}